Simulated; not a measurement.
{"formula": "TlGaTe2", "space_group": "I4/mcm", "property": "sound speeds, the Debye temperature, and rough estimates of the thermal conductivity", "method": {"name": "Christoffel's equation for sound, starting from the crystal as relaxed in BEEF-vdW", "program": "VASP 6.6.1", "run_in": "BEEF-vdW", "by_quantity": ["Debye temperature, longitudinal speed of sound, transverse speed of sound: BEEF-vdW, from the elastic constants"], "in_general": "The elastic constants, from strained cells in the ground state's own method, give the speeds and the Debye temperature. Cahill's model gives the conductivity of a glass, and Slack's formula a rough one for the crystal, with no scattering calculated and the anharmonicity guessed from Poisson's ratio. In our test on 51 measured crystals, with r²SCAN's elastic constants, Slack's was typically off by a factor of 2.6, either way. The ground state's own program gives the stresses. Our own scripts fit the elastic constants to them, and apply the published formulas."}, "structure": {"cell": {"a": 8.753, "c": 7.03}, "sites": [["Tl", "4a", 0, 0, 0.25], ["Ga", "4b", 0, 0.5, 0.25], ["Te", "8h", 0.1664, 0.6664, 0]], "relaxed_in": "BEEF-vdW", "starting_structure": "a measured one from the Crystallography Open Database"}, "values": {"longitudinal_sound_speed_of_a_polycrystal_in_km/s": 2.35, "shear_sound_speed_of_a_polycrystal_in_km/s": 1.34, "Debye_mean_of_the_sound_speeds_in_km/s": 1.47, "highest_sound_speed_in_any_direction_in_km/s": 2.93, "lowest_sound_speed_in_any_direction_in_km/s": 1.09, "acoustic_impedance_of_a_polycrystal_in_MRayl": 15.4, "Debye_temperature_from_the_elastic_constants_in_K": 135, "least_lattice_thermal_conductivity_at_300_K_by_Cahill's_model_in_W/(m_K)": 0.26, "lattice_thermal_conductivity_at_300_K_by_Slack's_formula_in_W/(m_K)": 1.1}, "notes_on_the_results": {"notes": ["Sound, from the elastic constants by VASP's BEEF-vdW: in a polycrystal 2.35 km/s lengthwise and 1.34 in shear, from a bulk modulus of 20.6 GPa, a shear modulus of 11.7 GPa and a density of 6.53 g/cm³. Its acoustic impedance is 15.4 MRayl.", "The three waves' speeds in km/s are 2.15, 1.36 and 1.25 along a; 2.93, 1.36 and 1.36 along c. Over all directions they range from 1.09 to 2.93.", "Debye temperature: 135 K, from a mean speed of 1.47 km/s, which is over the single crystal's directions and weights the slowest waves most.", "Cahill's model gives 0.26 W/(m K) at 300 K for the conductivity that its lattice would have as a glass, which is roughly the least that it could have.", "Slack's formula gives 1.1 W/(m K) at 300 K, for 8 atoms in the primitive cell and a Grüneisen parameter of 1.56, which is only guessed from Poisson's ratio, 0.26. No scattering of phonons was calculated."]}, "run_times": {"this_calculation": ["The learned potential PET-OMat, finite-difference Hessian to precondition DFT's relaxation, 5 runs (8 atoms): 10 to 12 s each on 4 vCPUs (AMD EPYC), summing to 56 s.", "VASP, BEEF-vdW relaxation in a fixed cell for the elastic constants, 5 runs (8 atoms, 192 k-points): from 2.1 min (2 steps) to 9.4 min (4 steps) on 16 vCPUs, summing to 29 min.", "Together these used 7.7 vCPU-hours."]}}